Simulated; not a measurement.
{"formula": "MnNiP", "space_group": "P-62m", "property": "surface energy and work function", "of": {"face": "(1 1 -2 1)", "terminations": ["2 P, with 2 Mn at 0.22 Å beneath it as cut", "NiP, with Mn at 0.44 Å beneath it as cut"]}, "method": {"name": "r²SCAN on a slab", "program": "dft", "known_error": "In our r²SCAN tests on four faces of Fe and Ni, work functions were 0.25 to 1.0 eV too low, and Fe's mean surface energy matched measurement; other magnets' are untested."}, "notes": ["The slab was started in the crystal's magnetic order, and no other was tried at the face.", "The surface stress is rough: in our test on one face of a metal, it went from 0.8 to 1.9 N/m with the mesh and the thickness.", "The moments are sizes, for each element's outermost atoms, however deep those lie. Each is within a sphere whose radius is about 0.4 of its atom's shortest bond, so a change in that bond at the face changes the value by that alone.", "The cut breaks 19.2 Mn–Ni (2.68 to 2.72 Å), 14.9 Mn–P (2.37 to 2.51 Å), 10.7 Ni–P (2.24 to 2.31 Å) and 4.3 Ni–Ni (2.61 Å) bonds per nm², for the two new faces together.", "The slab's two sides differ, so its energy and stress are their means, and any pair of numbers is in the order of the terminations.", "The slab is bare and stoichiometric. A learned potential (PET-OMat) chose its cut and starting positions, from which r²SCAN relaxed it, with its middle held. A reconstruction may have been missed, and no other thickness was tried.", "The remaining notes are on the crystal's structure and ground state.", "A non-collinear magnetic order, of which none was calculated, may be lower.", "r²SCAN can give a metal moments that are too large, or that the real one lacks, and can choose the wrong order.", "r²SCAN's large moments on Mn made several metals' volumes over 5% too large in our tests."], "structure": {"cell": {"a": 5.911, "c": 3.504}, "sites": [["Mn", "3f", 0.4011, 0, 0], ["Ni", "3g", 0.7453, 0, 0.5], ["P", "1a", 0, 0, 0], ["P", "2d", "1/3", "2/3", 0.5]], "relaxed_in": "r²SCAN", "starting_structure": "a calculated one from the Materials Project", "slab": {"atoms": 90, "thickness_A": 11.3, "surface_cell": {"a": 9.17, "b": 10.24, "gamma": 90.0}}}, "values": {"mean_surface_energy_J_per_m2": 1.2, "work_function_eV": [4.51, 4.57], "mean_tensile_surface_stress_averaged_over_directions_N_per_m": 1.7, "outer_atoms_move_out_from_slab_middle_A": [{"P": 0.0}, {"Ni": -0.17, "P": 0.06}], "moment_within_spheres_of_topmost_atoms_μB": [{"Mn": 3.63}, {"Mn": 3.91}], "their_moment_within_spheres_in_the_crystal_μB": [{"Mn": 3.24}, {"Mn": 3.24}]}, "ground_state": {"method": "r²SCAN", "program": "dft", "energy_above_hull_meV_per_atom": 0, "magnetic_order": "antiferromagnetic"}, "run_times": {"this_property": ["The learned potential PET-OMat, first guess at the structure, which DFT may not use (18 atoms): 9 s on 4 vCPUs (AMD EPYC).", "The learned potential PET-OMat, screening and relaxations of candidate slabs, 4 runs: from 45 s (at most 96 atoms, 1 face) to 2.2 min (at most 96 atoms, 6 faces) on 16 vCPUs (AMD EPYC), summing to 6.4 min.", "r²SCAN relaxation in a fixed cell, 3 runs (spin-polarised, cell with vacuum): from 74 s (36 atoms, 49 k-points, 6 steps) to 7.2 min (90 atoms, 16 k-points, 5 steps) on 16 vCPUs (AMD EPYC), summing to 11 min.", "r²SCAN single point, 6 runs (spin-polarised): from 46 s (18 atoms, 10×10×10 k-mesh) to 5.0 min (90 atoms, 36 k-points, cell with vacuum) on 16 vCPUs (AMD EPYC), summing to 15 min.", "Together these used 8.5 vCPU-hours.", "These runs were for 3 cuts of its faces together."]}}